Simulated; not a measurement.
{"material": "amorphous SiO₂/largely crystalline HfO₂ with an oxide layer of C, at 3.6×10¹⁴ cations/cm²", "family": "thinner and thicker dipole layers between amorphous silica and largely crystalline hafnia", "design": {"dopant": "C", "codopant": null, "share": 50, "cations": 4}, "added_cations_1e14_per_cm2": {"C": 3.63}, "method": "Learned potentials made this structure. NEP89 quenched the two films, and PET-MAD relaxed them, and then, with every mass set to 25 u, melted the middle of the stack at 5000 K, held it at 3200 K for 4.5 ps, cooled it to 1400 K in 9 ps and then to 100 K, and relaxed it. r²SCAN at 500 eV (PAW, Γ point, dipole correction) then relaxed it for up to 12 steps, towards 0.12 eV/Å. Atoms tagged 0 stayed where the potentials put them, and those tagged 2 moved as one body. The undoped stacks' and crystalline oxides' values were calculated beforehand in the DFT code, with the same PAW files. A threshold shift is the vacuum step of a blank, which is the same stack with a layer of HfO₂, less this stack's. In trials with C alone, at eight cations a cell, no chain of bonds joined the silica to the hafnia in 12 of 16 cells. The shift of such a cell is that of two separate faces with the oxide between them, and not of a bonded gate stack. About half of the carbon was free CO₂. The blank's layer has as many cations as this one. What HSE06 adds to the blank is taken from a blank with eight. No cell was tested for whether bonds still join the silica to the hafnia.", "check_against_measurements": "At this dose the method failed its check. With La, Al and Y, mean shifts from the blank were 0.165 V off, where predicting no shift gives 0.166, though the three came out in the measured order. From the stack with no layer, which wasn't the check's zero, they were 0.05 V off. The measured values were interpolated or scaled from other doses, and the other elements and quantities are unchecked at this one. No measured shift was compared for C.", "limits": "There is no silicon channel, gate metal or fixed charge, and the layer was put at the interface by hand. The potentials have no explicit long-range electrostatics. PET-MAD's energies favour large dipoles more than r²SCAN's do, so it probably exaggerates differences between layers. The slab's free faces can set its gap. The melt's height is fixed by an assumed volume for each oxide, which the added thickness mostly repeats.", "note": "This is one small glass. Its step scatters from glass to glass by 0.6 to 1.2 V, depending on the layer, so only the mean of many is a prediction. A state's shares are as the DFT code divides it among the atoms, and another division would give other shares.", "zero_of_the_shifts": "The blank only adds HfO₂ to HfO₂, which should shift nothing, yet its vacuum step lies 0.21 ± 0.05 V from that of the stack with no layer, for an unknown cause. So the zero of these shifts is unsure by about that much, and those from the blank were mostly more negative than the measured ones.", "r2SCAN": {"vacuum_step_hafnia_less_silica_eV": -1.292, "slab_gap_eV": 4.427, "highest_filled_state_shares": {"O": 0.94, "Si": 0.0, "Hf": 0.06, "C": 0.0}, "lowest_empty_state_shares": {"O": 0.4, "Si": 0.0, "Hf": 0.6, "C": 0.0}, "threshold_shift_V": -0.105, "largest_force_left_eV_per_angstrom": 0.507, "dopants": {"C": {"effective_coordination_number": 2.41, "oxygen_bond_angstrom": 1.218, "share_of_its_oxygens_on_Si": 0.1, "share_of_its_oxygens_on_Hf": 0.5}}, "Si_O_Si_bridges": 45, "oxygens_on_one_Si": 6, "O_O_bonds": 0}, "structure_from_the_learned_potentials": {"cell_angstrom": [10.5, 10.5, 29.0], "elements": "O Si Si Si O O O Si O O O Si Si O Si O Si Si Si O Si O O Si O O O Si Si O O O O O Si O O Si O O Si O O O O Si O O Si O O O O Si O Si O O O Si Si O O Si O O O O O O O O O O O O O O O Hf O O O Hf O O O Hf O O Hf O Hf O O O O Hf O O O Hf O O Hf O O Hf Hf Hf O O O Hf O Hf O O O O O Hf Hf Hf Hf O O O Hf Hf O O Hf O O O Hf Hf Hf O Hf O O O O O O C C C O O O O C O", "tags": "001111000001101110010001101001100011101001111100110101001111100011011110122121111112121212212111211222211221211221212212121221111222122211212221111111111111", "positions_angstrom": [[3.377, 3.662, 6.124], [4.443, 4.417, 7.108], [7.119, 6.52, 9.297], [1.529, 9.337, 14.934], [7.535, 6.98, 12.394], [1.418, 5.787, 11.75], [4.053, 10.207, 8.573], [3.452, 9.07, 7.57], [10.32, 10.194, 5.938], [0.429, 7.787, 7.221], [9.6, 4.135, 7.436], [2.651, 9.734, 12.377], [4.557, 0.289, 10.025], [0.727, 4.237, 5.481], [2.196, 4.373, 11.598], [4.132, 1.862, 10.139], [0.877, 7.33, 11.482], [1.226, 7.245, 8.57], [0.24, 4.218, 8.554], [0.678, 5.691, 14.436], [5.361, 7.169, 7.053], [0.87, 9.965, 8.393], [9.397, 2.346, 5.447], [8.433, 8.018, 11.524], [0.793, 1.281, 10.238], [4.699, 8.564, 6.666], [7.838, 1.921, 10.768], [9.644, 3.925, 5.849], [10.428, 0.563, 9.068], [2.043, 8.314, 11.948], [8.997, 10.464, 9.567], [4.219, 6.012, 6.986], [7.773, 5.666, 8.08], [6.551, 6.678, 6.061], [0.909, 1.77, 11.817], [3.85, 4.312, 11.395], [9.859, 3.725, 9.897], [0.819, 9.331, 6.893], [1.732, 3.068, 12.467], [2.749, 7.837, 8.408], [1.814, 3.294, 6.327], [8.199, 7.532, 9.971], [1.565, 0.449, 12.49], [2.91, 9.422, 13.984], [6.983, 0.985, 14.11], [5.655, 5.8, 14.604], [6.019, 4.172, 6.716], [0.948, 5.666, 8.666], [7.729, 0.287, 10.546], [6.177, 0.096, 10.069], [9.992, 1.498, 7.815], [9.92, 7.664, 12.077], [1.41, 1.772, 5.917], [3.632, 3.388, 10.01], [2.364, 9.515, 6.442], [7.235, 5.285, 6.571], [4.298, 6.641, 14.4], [2.009, 3.691, 10.124], [0.635, 7.747, 9.953], [8.953, 3.079, 11.119], [7.105, 5.449, 12.018], [4.112, 3.984, 8.633], [5.928, 7.349, 8.581], [10.37, 1.303, 6.233], [6.523, 5.561, 10.487], [9.896, 2.23, 12.146], [1.483, 3.366, 7.925], [7.981, 9.589, 11.676], [3.861, 10.094, 11.355], [8.275, 4.32, 11.916], [6.148, 5.048, 13.262], [8.346, 4.826, 5.454], [10.371, 7.856, 17.968], [3.409, 5.383, 21.735], [10.408, 0.132, 21.732], [8.558, 1.708, 19.873], [6.908, 7.911, 21.545], [6.925, 6.733, 17.807], [0.065, 0.088, 18.813], [0.252, 5.758, 18.902], [5.181, 6.558, 19.886], [2.869, 9.516, 18.509], [0.728, 2.28, 17.572], [10.409, 3.909, 23.121], [4.788, 9.588, 16.343], [8.657, 2.616, 23.492], [7.248, 4.108, 18.337], [1.658, 1.246, 22.015], [3.418, 1.616, 17.841], [5.157, 7.868, 23.5], [3.409, 3.908, 23.118], [0.462, 5.64, 17.022], [5.16, 1.245, 22.015], [8.645, 6.205, 15.222], [1.722, 6.883, 19.843], [1.979, 8.118, 16.005], [3.407, 2.657, 21.532], [3.937, 7.93, 15.87], [6.493, 1.207, 17.811], [1.662, 5.056, 23.552], [3.408, 0.13, 21.729], [8.658, 6.501, 22.032], [1.658, 2.615, 23.486], [9.399, 4.117, 18.79], [1.646, 0.564, 17.63], [8.659, 10.312, 23.549], [10.409, 5.385, 21.739], [6.978, 7.808, 19.428], [10.407, 9.165, 23.128], [10.338, 7.281, 16.02], [0.182, 8.63, 14.481], [5.158, 2.614, 23.487], [10.401, 2.661, 21.534], [9.994, 8.87, 19.595], [5.159, 5.055, 23.55], [3.54, 7.856, 19.368], [10.399, 7.912, 21.546], [8.656, 7.869, 23.507], [8.177, 9.36, 19.434], [6.907, 2.659, 21.532], [5.01, 1.366, 19.946], [8.658, 1.248, 22.018], [6.683, 2.363, 19.341], [5.16, 6.497, 22.028], [6.91, 3.908, 23.12], [5.324, 9.027, 19.212], [8.694, 3.683, 16.681], [1.755, 1.465, 19.966], [4.871, 0.127, 18.037], [3.408, 9.164, 23.124], [6.91, 5.384, 21.737], [1.66, 10.311, 23.546], [10.451, 2.312, 19.34], [5.157, 10.31, 23.547], [1.656, 7.869, 23.499], [8.66, 5.057, 23.553], [5.521, 5.401, 17.877], [3.162, 2.899, 19.447], [6.908, 9.163, 23.126], [6.613, 7.154, 15.044], [1.658, 6.498, 22.029], [6.909, 0.13, 21.732], [3.406, 7.908, 21.544], [8.906, 6.751, 19.894], [1.42, 0.197, 15.733], [8.354, 8.235, 15.946], [4.902, 3.834, 19.026], [8.093, 0.849, 14.423], [7.867, 7.202, 15.417], [0.273, 4.593, 14.561], [9.204, 0.716, 14.716], [5.542, 4.912, 15.939], [10.382, 3.524, 14.63], [3.982, 6.834, 17.568], [8.471, 3.974, 17.812], [1.506, 4.095, 19.44]]}, "structure_after_r2SCAN": {"cell_angstrom": [10.5, 10.5, 29.0], "elements": "O Si Si Si O O O Si O O O Si Si O Si O Si Si Si O Si O O Si O O O Si Si O O O O O Si O O Si O O Si O O O O Si O O Si O O O O Si O Si O O O Si Si O O Si O O O O O O O O O O O O O O O Hf O O O Hf O O O Hf O O Hf O Hf O O O O Hf O O O Hf O O Hf O O Hf Hf Hf O O O Hf O Hf O O O O O Hf Hf Hf Hf O O O Hf Hf O O Hf O O O Hf Hf Hf O Hf O O O O O O C C C O O O O C O", "tags": "001111000001101110010001101001100011101001111100110101001111100011011110122121111112121212212111211222211221211221212212121221111222122211212221111111111111", "positions_angstrom": [[3.377, 3.662, 6.124], [4.443, 4.417, 7.108], [7.13, 6.531, 9.307], [1.883, 9.744, 15.028], [7.616, 7.018, 12.384], [1.449, 5.817, 11.779], [4.053, 10.207, 8.573], [3.452, 9.07, 7.57], [10.32, 10.194, 5.938], [0.429, 7.787, 7.221], [9.6, 4.135, 7.436], [2.719, 9.799, 12.382], [4.577, 0.311, 9.999], [0.727, 4.237, 5.481], [2.208, 4.398, 11.591], [4.138, 1.877, 10.132], [0.946, 7.383, 11.53], [1.226, 7.245, 8.57], [0.24, 4.218, 8.554], [1.511, 6.065, 14.584], [5.361, 7.169, 7.053], [0.87, 9.965, 8.393], [9.397, 2.346, 5.447], [8.49, 8.053, 11.504], [0.768, 1.303, 10.239], [4.699, 8.564, 6.666], [7.874, 1.922, 10.773], [9.644, 3.925, 5.849], [10.428, 0.563, 9.068], [2.104, 8.34, 12.086], [8.999, 10.456, 9.547], [4.219, 6.012, 6.986], [7.773, 5.666, 8.08], [6.551, 6.678, 6.061], [0.916, 1.801, 11.816], [3.862, 4.325, 11.395], [9.864, 3.744, 9.91], [0.819, 9.331, 6.893], [1.74, 3.098, 12.454], [2.749, 7.837, 8.408], [1.814, 3.294, 6.327], [8.24, 7.537, 9.956], [1.595, 0.482, 12.462], [3.16, 9.71, 13.965], [7.348, 1.66, 14.842], [6.006, 6.07, 14.751], [6.019, 4.172, 6.716], [0.948, 5.666, 8.666], [7.744, 0.3, 10.531], [6.194, 0.132, 10.038], [9.992, 1.498, 7.815], [9.985, 7.774, 12.088], [1.41, 1.772, 5.917], [3.638, 3.403, 10.015], [2.364, 9.515, 6.442], [7.235, 5.285, 6.571], [4.787, 7.12, 14.589], [2.014, 3.718, 10.117], [0.73, 7.766, 9.987], [8.964, 3.097, 11.141], [7.138, 5.498, 12.061], [4.112, 3.984, 8.633], [5.928, 7.349, 8.581], [10.37, 1.303, 6.233], [6.534, 5.609, 10.529], [9.913, 2.267, 12.183], [1.483, 3.366, 7.925], [7.989, 9.608, 11.654], [3.888, 10.094, 11.303], [8.257, 4.324, 11.927], [6.25, 5.196, 13.397], [8.346, 4.826, 5.454], [10.74, 8.149, 18.104], [3.756, 5.849, 21.929], [10.755, 0.598, 21.926], [8.902, 2.139, 20.051], [7.255, 8.377, 21.739], [7.212, 7.166, 17.99], [0.471, 0.43, 19.003], [0.766, 6.123, 19.002], [5.518, 7.004, 20.079], [3.233, 9.932, 18.63], [0.996, 2.655, 17.739], [10.756, 4.375, 23.314], [5.176, 9.992, 16.51], [9.004, 3.082, 23.686], [7.629, 4.549, 18.536], [2.005, 1.712, 22.208], [3.751, 2.026, 18.007], [5.505, 8.334, 23.694], [3.756, 4.374, 23.311], [1.14, 6.026, 17.149], [5.507, 1.711, 22.208], [9.38, 6.544, 14.942], [2.087, 7.333, 20.034], [2.358, 8.55, 16.123], [3.754, 3.123, 21.725], [4.32, 8.335, 16.067], [6.81, 1.692, 17.968], [2.009, 5.522, 23.745], [3.755, 0.596, 21.923], [9.005, 6.967, 22.226], [2.005, 3.081, 23.679], [9.798, 4.59, 18.967], [1.988, 0.976, 17.771], [9.006, 10.778, 23.742], [10.756, 5.851, 21.933], [7.335, 8.238, 19.618], [10.754, 9.631, 23.321], [10.852, 7.605, 16.126], [0.51, 9.05, 14.64], [5.506, 3.08, 23.68], [10.748, 3.127, 21.727], [10.336, 9.202, 19.72], [5.506, 5.521, 23.744], [3.908, 8.312, 19.564], [10.746, 8.378, 21.74], [9.003, 8.335, 23.701], [8.543, 9.778, 19.529], [7.254, 3.125, 21.726], [5.347, 1.808, 20.122], [9.005, 1.714, 22.211], [7.037, 2.808, 19.523], [5.508, 6.963, 22.222], [7.257, 4.374, 23.314], [5.67, 9.484, 19.405], [9.062, 4.743, 16.829], [2.101, 1.899, 20.144], [5.224, 0.555, 18.202], [3.756, 9.63, 23.318], [7.258, 5.85, 21.931], [2.007, 10.777, 23.739], [10.788, 2.702, 19.521], [5.504, 10.776, 23.74], [2.003, 8.335, 23.693], [9.007, 5.523, 23.746], [5.843, 5.825, 18.061], [3.565, 3.282, 19.638], [7.256, 9.629, 23.32], [7.218, 7.186, 15.078], [2.006, 6.964, 22.222], [7.256, 0.596, 21.926], [3.753, 8.374, 21.737], [9.2, 7.229, 20.103], [1.873, 0.598, 15.845], [8.829, 8.278, 16.121], [5.283, 4.257, 19.234], [8.297, 1.484, 15.494], [8.475, 7.32, 15.378], [1.261, 4.95, 14.897], [9.257, 1.308, 16.128], [5.799, 5.27, 16.138], [11.536, 3.849, 15.126], [4.313, 7.262, 17.759], [8.845, 4.641, 18.002], [1.935, 4.507, 19.58]]}, "run_times": ["melt and quench of 2 cells with the learned potential PET-MAD, 64 runs (156 atoms): 2,138 to 4,787 s each on 4 vCPUs (AMD EPYC, Intel Xeon).", "r²SCAN relaxation, 121 runs (156 atoms): 128 to 679 s each on 16 vCPUs (AMD EPYC, Intel Xeon).", "HSE06 single point, 3 runs (156 atoms): 426 to 552 s each on 16 vCPUs (AMD EPYC)."]}